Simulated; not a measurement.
{"formula": "NiPdCu2", "space_group": "Pmmn", "property": "orbital make-up of the electronic states", "method": {"name": "r²SCAN, with Löwdin's projections of the states", "program": "our DFT code", "known_error": "In our tests on 61 crystals, our DFT code and VASP agreed within 0.05 eV on a centre and 1 point on a share nine times in ten, but another choice of orbitals often changes a share by 10 to 60% of itself, and typically moves a centre by 0.1 eV, or by 0.3 for an early metal's d and 0.7 for a metal's p."}, "notes": ["Our DFT code projects the states on free atoms' orbitals, made orthogonal by Löwdin's method, and our own script averages over energy, so counts and shares are approximate.", "A shell's centre is the mean energy of the middle 80% of its filled states, over all its element's atoms, and its marks are the means around their 10% and 90% points. Its count includes its share of the bonds, so a formally empty shell has one too.", "Energies are from the Fermi level, and states are counted down to −12 eV. A shell may have gaps between its marks, so its centre is a mean and needn't be a level. Weight in a distant band can pull a mark far out, and the centre too.", "Densities of states are of both spins, and are converged to about 5%, except beside narrow peaks and in dips. Those at the Fermi level are averaged over about 0.1 eV, so beside a steep edge they take in its tail.", "The rest of the states lies in shells that aren't named, such as most elements' outer s, or in no orbital, as between the atoms. Most metals' empty p shells aren't projected on, so their neighbours' counts and shares take in part of that weight.", "The remaining notes are on the crystal's structure and ground state.", "r²SCAN can give a metal moments that are too large, or that the real one lacks, and can choose the wrong order."], "caution": "The crystal's structure or ground state is in some doubt; see the notes after the results.", "structure": {"origin_choice": 2, "cell": {"a": 4.235, "b": 5.151, "c": 4.471}, "sites": [["Ni", "2a", 0.25, 0.25, 0.1746], ["Pd", "2b", 0.25, 0.75, 0.1563], ["Cu", "4e", 0.25, 0.0019, 0.6595]], "relaxed_in": "r²SCAN", "starting_structure": "a calculated one from the Open Quantum Materials Database"}, "values": {"filled_shells": {"Ni 3d": {"electrons_per_atom": 8.9, "centre_eV": -1.61, "lower_mark_eV": -3.8, "upper_mark_eV": -0.5}, "Pd 4d": {"electrons_per_atom": 9.5, "centre_eV": -3.24, "lower_mark_eV": -5.1, "upper_mark_eV": -1.0}, "Cu 3d": {"electrons_per_atom": 9.8, "centre_eV": -2.67, "lower_mark_eV": -4.3, "upper_mark_eV": -1.2}}, "states_at_the_fermi_level_per_eV_per_atom": 0.56, "mean_states_per_eV_per_atom_in_ranges_from_the_fermi_level": {"−1.5 to 0 eV": 1.73, "−0.3 to 0 eV": 0.76, "0 to 0.3 eV": 0.66, "0 to 1.5 eV": 0.38}, "shares_at_the_fermi_level_percent": {"Ni 3d": 47, "Cu 3d": 15, "Pd 4d": 14, "the rest": 24}, "states_at_the_fermi_level_per_eV_per_atom_of_its_element": {"Ni 3d": 1.06, "Pd 4d": 0.31, "Cu 3d": 0.17}}, "ground_state": {"method": "r²SCAN", "program": "our DFT code", "energy_above_hull_meV_per_atom": 93, "magnetic_order": "antiferromagnetic", "kind_of_order_is_decided_in_this_method": false}, "notes_on_the_results": {"notes": ["Within 1.5 eV of the Fermi level the density of states, per eV and atom and averaged over about 0.1 eV, is highest (2.50) at −1.35 eV. Within 1.5 eV of the Fermi level it is lowest (0.26) at the upper end of that range.", "The remaining notes are on the crystal's structure and ground state.", "The magnetic order is undecided, since the lowest states are too close to rank with confidence.", "In its magnetic order, a distortion strains the crystal by up to 0.4% and shifts atoms by up to 0.03 Å, which is averaged out in the structure that is given."]}, "run_times": {"this_property": ["Our DFT code, r²SCAN single point with density of states, 2 runs (16 atoms, 288 k-points, 1,680-point k-mesh for the density of states, spin-polarised): 1.9 to 6.9 min each on 16 vCPUs (Intel Xeon)."]}}